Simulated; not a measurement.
{"formula": "NaY(PO4)F", "space_group": "C2/m", "property": "refractive index and optical absorption", "method": {"name": "r²SCAN by independent particles, moved to HSE06's gap, without excitons, local fields, phonons or spin–orbit coupling", "program": "dft", "known_error": "In our tests on 54 crystals with direct gaps over 1.2 eV, it missed the refractive index measured below the gap by 3% on average, while Abbe numbers were about a quarter too high, and absorption near the edge was often only half the measured."}, "notes": ["The onsets share the error of HSE06's gap. In our tests on 19 crystals other than halides to which it gave over 6 eV, HSE06 missed the measured gap, mostly an edge of absorption, by 0.65 eV on average, and was usually too narrow.", "The remaining notes are on the crystal's structure and ground state.", "The gap in r²SCAN is typically 20 to 30% too narrow, by our tests."], "values": {"refractive_index_at_long_wavelengths": 1.64, "electronic_permittivity": 2.69, "refractive_index_at_589_nm": 1.65, "refractive_index_at_589_nm_by_polarisation": {"at 46° from a": 1.64, "along b": 1.65, "at 30° from c": 1.67}, "birefringence_at_long_wavelengths": 0.024, "birefringence_at_589_nm": 0.025, "abbe_number": 72, "onset_of_direct_absorption_at_1_per_μm_eV": 8.09, "onset_above_band_gap_eV": 0.58, "onset_of_direct_absorption_at_10_per_μm_eV": 8.22, "direct_absorption_at_589_nm_per_μm": 0, "efficiency_of_an_ideal_solar_cell_0.5_μm_thick_by_direct_absorption_percent": 0.0}, "structure": {"cell": {"a": 8.916, "b": 6.936, "c": 6.472, "beta": 105.99}, "sites": [["Na", "4g", 0, 0.205, 0], ["Y", "4i", 0.2172, 0, 0.6175], ["P", "4i", 0.346, 0, 0.2233], ["O", "4i", 0.2411, 0, 0.992], ["O", "4i", 0.4821, 0, 0.7744], ["O", "8j", 0.1938, 0.3243, 0.6544], ["F", "4i", 0.0192, 0, 0.3096]], "relaxed_in": "r²SCAN", "starting_structure": "a calculated one from the Materials Project"}, "ground_state": {"method": "r²SCAN", "program": "dft", "energy_above_hull_meV_per_atom": 2, "magnetic_order": "none"}, "notes_on_the_results": {"notes": ["Every transition is moved up by 1.08 eV, which makes the least direct gap 7.59 eV, as in HSE06. The band gap in HSE06 is 7.52 eV, and without phonons nothing is absorbed between the two.", "The transition across r²SCAN's least direct gap, at Γ, is forbidden or nearly so: its Kane energy 2|p|²/m is under 0.01 eV. The first transition at that point whose mean Kane energy is 1 eV or more lies 0.96 eV higher.", "Direct absorption that is under 1 per μm, but can still matter in a thick piece, begins at the least direct gap of 7.59 eV.", "The polarisations' onsets lie close together: their spread, from where one reaches 1 per μm to where all do, is 0.06 eV.", "Up to 15 eV, the mean ε₂, smoothed, has peaks of 1.6 at 8.5 eV, 3.3 at 11.3 eV and 3.3 at 12.3 eV."]}, "run_times": {"this_property": ["HSE06 single point with band energies (16 atoms, 30 k-points, bands at 6 k-points): 19 s on 16 vCPUs (AMD EPYC).", "r²SCAN single point with independent-particle optics, 2 runs (16 atoms, 100 k-points): 20 s (1 k-point for the optics, 44 empty bands) and 3.6 min (60 empty bands) on 4 vCPUs (AMD EPYC).", "Together these used 21 vCPU-minutes."]}}